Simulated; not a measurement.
{"formula": "Zr3InC", "space_group": "Cmcm", "property": "surface energy and work function", "of": {"face": "(0 1 1)", "termination": "Zr, with Zr at 0.38 Å and Zr at 0.95 Å beneath it as cut"}, "method": {"name": "r²SCAN on a slab", "program": "dft", "known_error": "In our r²SCAN tests, work functions were 0.2 eV too low on average and up to 0.7 (37 faces of 16 crystals), and five elements' mean surface energies within 21% of measurement; compounds' are untested."}, "notes": ["The surface stress is rough: in our test on one face of a metal, it went from 0.8 to 1.9 N/m with the mesh and the thickness.", "The cut breaks 23.0 Zr–Zr (3.23 to 3.56 Å), 15.4 Zr–In (3.03 to 3.45 Å) and 3.8 Zr–C (2.36 Å) bonds per nm², for the two new faces together.", "The slab is bare and stoichiometric. A learned potential (PET-OMat) chose its cut and starting positions, from which r²SCAN relaxed it. A reconstruction may have been missed, and no other thickness was tried."], "caution": "The crystal's structure or ground state is in some doubt; see the notes after the results.", "structure": {"cell": {"a": 3.431, "b": 12.003, "c": 9.305}, "sites": [["Zr", "4c", 0, 0.0355, 0.25], ["Zr", "8f", 0, 0.3765, 0.0387], ["In", "4c", 0, 0.7479, 0.25], ["C", "4a", 0, 0, 0]], "relaxed_in": "r²SCAN", "starting_structure": "a calculated one from the Alexandria database", "slab": {"atoms": 30, "thickness_A": 11.0, "surface_cell": {"a": 3.43, "b": 15.19, "gamma": 90.0}}}, "values": {"surface_energy_J_per_m2": 1.7, "work_function_eV": 3.61, "tensile_surface_stress_averaged_over_directions_N_per_m": 1.3, "outer_atoms_move_out_from_slab_middle_A": {"Zr": -0.24}}, "ground_state": {"method": "r²SCAN", "program": "dft", "energy_above_hull_meV_per_atom": 0, "magnetic_order": "none"}, "notes_on_the_results": {"notes": ["The remaining notes are on the crystal's structure and ground state.", "Learned potentials relaxed some other structures of this formula and put them higher, and DFT didn't calculate them, so one may still be lower."]}, "run_times": {"this_property": ["The learned potential PET-OMat, first guess at the structure, which DFT may not use (10 atoms): 11 s on 4 vCPUs (AMD EPYC).", "The learned potential PET-OMat, screening and relaxations of candidate slabs, 3 runs (at most 112 atoms): from 39 s (1 face) to 7.1 min (14 faces) on 16 vCPUs (AMD EPYC), summing to 8.6 min.", "r²SCAN relaxation in a fixed cell, 3 runs (cell with vacuum): from 22 s (30 atoms, 44 k-points, 5 steps) to 59 s (20 atoms, 66 k-points, 5 steps) on 16 vCPUs, summing to 2.2 min.", "r²SCAN single point, 6 runs: from 12 s (10 atoms, 1,008 k-points) to 84 s (10 atoms, 1,152 k-points) on 16 vCPUs, summing to 3.7 min.", "Together these used 3.9 vCPU-hours.", "These runs were for 3 cuts of its faces together."]}}